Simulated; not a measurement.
{"formula": "C14H30N2O14", "space_group": "P-1", "property": "relaxed structure and formation energy", "method": {"name": "r²SCAN+rVV10", "program": "dft", "known_error": "On molecular and organic crystals with hydrogen in our tests, none with a Hubbard U, it put 14 formation energies 0.1 eV per atom below their measured enthalpies, and made volumes 5% too small, on average. Its competing phases and elements may have used any of our builds. Put on one zero, their energies agreed within 0.13 meV per atom in nine of ten, but about one magnetic run in fifty ended in another state."}, "notes": ["The hull is built from a list of measured and predicted phases of these elements, in the same method. Most of those were relaxed by a learned potential and then loosely by DFT, which in a few left the potential's cell as it was.", "The formation energy leaves out zero-point energy, which matters with so much hydrogen, and in our tests those of compounds rich in N–H bonds lay 0.06 to 0.19 eV per atom below their measured enthalpies.", "The cohesive energy is relative to free atoms, and not to free molecules.", "An organic compound can lie far above the hull and still keep, since its bonds change only over high barriers.", "The groups are judged by their atoms' distances, and leave out bonds to metals.", "A label such as C1 counts that element's sites, in the structure's order.", "The formation energy is relative to graphite, H₂ molecules, O₂ molecules and N₂ molecules.", "Our list of phases has no other structure of this formula, so none was compared.", "In a crystal of molecules, the gap in r²SCAN+rVV10 was typically 35 to 45% narrower than by G₀W₀ in our tests."], "values": {"formation_energy_eV_per_atom": -0.628, "energy_above_hull_meV_per_atom": 148, "cohesive_energy_eV_per_atom": 4.42, "band_gap_eV": 4.93, "gap_is_direct": false, "least_direct_gap_eV": 4.97, "density_g_per_cm3": 1.59, "volume_Å3_per_atom": 7.83, "magnetic_order": "none", "covalent_groups_of_non_metals_per_formula_unit": {"C4H5O6": 2, "C6H16N2": 1, "H2O": 2}, "dimensions_of_bonding": 0, "is_polar": false, "nearest_neighbours_Å": {"H–O": 0.97, "H–N": 1.04, "C–H": 1.08, "C–O": 1.23}, "neighbours": {"C1 and C7": "2 O at 1.23 to 1.30 Å (124 to 127° apart) and 1 C at 1.52 to 1.53 Å", "C2 and C3": "2 H at 1.09 Å (109 to 110° apart), 1 N at 1.49 Å and 1 C at 1.51 Å (N–C–C 111 to 112°)", "C4 and C5": "1 H at 1.10 Å, 1 O at 1.41 Å and 2 C at 1.52 to 1.53 Å", "C6": "3 H (1 at 1.08 and 2 at 1.09 Å) and 1 N at 1.48 Å", "H1, H2, H5, H7, H9, H10, H12, H14 and H15": "1 C at 1.08 to 1.10 Å", "H3, H8, H11 and H13": "1 O at 0.97 to 0.98 Å, facing 1 O at 1.75 to 1.93 Å (O–H···O 140 to 173°)", "H4": "1 N at 1.04 Å, facing 1 O at 1.80 Å (N–H···O 151°)", "H6": "1 O at 1.06 Å, facing 1 O at 1.43 Å (O–H···O 171°)", "O1, O6 and O7": "1 C at 1.23 to 1.28 Å", "O2, O3 and O5": "1 H at 0.98 to 1.06 Å and 1 C at 1.30 to 1.41 Å", "O4": "2 H at 0.97 and 0.98 Å (105° apart)", "N": "1 H at 1.04 Å and 3 C (1 at 1.48 and 2 at 1.49 Å)"}, "lowest_mixture_of_other_formulas": [{"formula": "H2O", "space_group": "R-3", "share_of_atoms": 0.5, "formation_energy_eV_per_atom": -1.067, "structure_is_from": "the Materials Project"}, {"formula": "(NH4)2CO3·H2O", "space_group": "Pnma", "share_of_atoms": 0.283, "formation_energy_eV_per_atom": -0.855, "structure_is_from": "OQMD"}, {"formula": "C", "share_of_atoms": 0.217}], "energy_above_that_mixture_meV_per_atom": 148}, "structure": {"cell": {"a": 7.254, "b": 8.195, "c": 8.304, "alpha": 96.91, "beta": 106.25, "gamma": 91.15}, "sites": [["C", "2i", 0.0246, 0.4207, 0.3251], ["C", "2i", 0.0291, 0.0618, 0.676], ["C", "2i", 0.1702, 0.9664, 0.4459], ["C", "2i", 0.2358, 0.4391, 0.3316], ["C", "2i", 0.2554, 0.3669, 0.1587], ["C", "2i", 0.3706, 0.1197, 0.7098], ["C", "2i", 0.4675, 0.3546, 0.1664], ["H", "2i", 0.0326, 0.1669, 0.7708], ["H", "2i", 0.0727, 0.9539, 0.7394], ["H", "2i", 0.099, 0.8417, 0.0043], ["H", "2i", 0.1407, 0.2063, 0.5336], ["H", "2i", 0.194, 0.4519, 0.0681], ["H", "2i", 0.2328, 0.5132, 0.7811], ["H", "2i", 0.2202, 0.856, 0.5023], ["H", "2i", 0.2377, 0.1229, 0.096], ["H", "2i", 0.2678, 1.0073, 0.3783], ["H", "2i", 0.2791, 0.5708, 0.3535], ["H", "2i", 0.3099, 0.8387, -0.004], ["H", "2i", 0.3724, 0.2197, 0.8086], ["H", "2i", 0.3821, 0.4226, 0.5668], ["H", "2i", 0.4044, 0.0055, 0.7638], ["H", "2i", 0.4723, 0.1504, 0.6424], ["O", "2i", 0.0323, 0.6703, 0.5898], ["O", "2i", 0.0874, 0.4933, 0.7805], ["O", "2i", 0.1522, 0.2126, 0.1054], ["O", "2i", 0.2294, 0.8848, 0.0649], ["O", "2i", 0.3505, 0.3534, 0.4565], ["O", "2i", 0.4282, 0.5121, 0.7775], ["O", "2i", 0.4793, 0.7797, 0.8838], ["N", "2i", 0.1756, 0.0983, 0.5879]], "relaxed_in": "r²SCAN+rVV10", "before_relaxation": {"source": "a measured one from the Crystallography Open Database", "space_group": "P-1", "cell": {"a": 7.291, "b": 8.342, "c": 8.432, "alpha": 96.41, "beta": 106.36, "gamma": 90.43}, "sites": [["C", "2i", 0.0185, 0.4186, 0.3237], ["C", "2i", 0.0211, 0.0634, 0.6709], ["C", "2i", 0.174, 0.9661, 0.4538], ["C", "2i", 0.2291, 0.4376, 0.3298], ["C", "2i", 0.2524, 0.3674, 0.1615], ["C", "2i", 0.3633, 0.1223, 0.7135], ["C", "2i", 0.4647, 0.3555, 0.1694], ["H", "2i", 0.0169, 0.1557, 0.7544], ["H", "2i", 0.0552, 0.967, 0.7301], ["H", "2i", 0.118, 0.838, 0.011], ["H", "2i", 0.1426, 0.1939, 0.5398], ["H", "2i", 0.1928, 0.4412, 0.0773], ["H", "2i", 0.2076, 0.5115, 0.7768], ["H", "2i", 0.2144, 0.8658, 0.5042], ["H", "2i", 0.2338, 0.1433, 0.1045], ["H", "2i", 0.2682, 0.9953, 0.396], ["H", "2i", 0.2695, 0.5548, 0.352], ["H", "2i", 0.303, 0.837, 0.004], ["H", "2i", 0.36, 0.2108, 0.7993], ["H", "2i", 0.3755, 0.4136, 0.5462], ["H", "2i", 0.3962, 0.0228, 0.7651], ["H", "2i", 0.4596, 0.1486, 0.6585], ["O", "2i", 0.0343, 0.6704, 0.5896], ["O", "2i", 0.0948, 0.4975, 0.7806], ["O", "2i", 0.1549, 0.2146, 0.1119], ["O", "2i", 0.2279, 0.8822, 0.0617], ["O", "2i", 0.3459, 0.3537, 0.4551], ["O", "2i", 0.4335, 0.5131, 0.7762], ["O", "2i", 0.4797, 0.7753, 0.8786], ["N", "2i", 0.1714, 0.0988, 0.588]]}}, "measured": ["Measured at 150 K: a = 7.291 Å, b = 8.342 Å, c = 8.432 Å, α = 96.41°, β = 106.36° and γ = 90.43° (Farrell et al., Acta Crystallographica C, 2002; COD 2012458). The relaxed volume is 3.9% smaller. In the measured cell, the relaxed fractional coordinates put every atom but H within 0.08 Å of its measured place, and every H within 0.19 Å. A measured place of H is often rough, above all where it was found with X-rays, which hardly see H and put it too near the atom that it is bonded to."], "notes_on_the_results": {"notes": ["DFT reaches this structure both by itself and after a learned potential has taken the relaxation's first steps. No distortion of lower symmetry was looked for, except any that an order of spins or orbitals brings, so the crystal may be unstable against one.", "The strongest bonds, judged by their lengths, form separate C₆H₁₆N₂, C₄H₅O₆ and H₂O groups, and the shortest contact between those is H–O at 1.43 Å. That joins two of one kind of part, and not parts of different kinds. Between atoms other than H it is O–O at 2.48 Å.", "No moments survive from a start with parallel spins.", "The band gap is indirect, from the zone-boundary point k = (0.5, 0, 0) to a point near k = (0.22, −0.48, 0.4). The least direct gap lies at the zone-boundary point k = (0.5, 0.5, −0.5). Here k is in the reciprocal axes of the conventional cell."]}, "run_times": {"relaxation_and_ground_state": ["The learned potential PET-MAD, first guess at the structure, which DFT may not use (60 atoms): 63 s on 4 vCPUs (AMD EPYC).", "r²SCAN+rVV10 single point, 2 runs (60 atoms, 24 k-points, spin-polarised): 11 to 13 s each on 16 vCPUs (AMD EPYC).", "r²SCAN+rVV10 relaxation, 3 runs (60 atoms): from 21 s (96 k-points, 2 steps) to 39 s (24 k-points, 14 steps) on 16 vCPUs (AMD EPYC), summing to 86 s.", "r²SCAN+rVV10 single point with band energies, 2 runs (60 atoms, 24 k-points): 16 s (bands at 59 k-points) and 24 s (bands at 107 k-points) on 16 vCPUs (AMD EPYC).", "Together these used 44 vCPU-minutes."]}}